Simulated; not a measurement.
{"formula": "U5Re3C8", "space_group": "P4/mbm", "property": "Bader charges", "method": {"name": "r²SCAN, with Bader's analysis of the density", "program": "our DFT code", "known_error": "In our tests on over 100 crystals, our DFT code's and VASP's mean charges of an element differed by 0.01 e in the median, and by about 0.3 e at most, in perchlorates, where our DFT code's match a calculation with all the electrons."}, "notes": ["Sites are numbered by element in the order of the structure's list, and are given only where an element's atoms differ by 0.05 e or more.", "A Bader charge is not an oxidation state: in a salt it's usually smaller, and in an alloy it also counts how the atoms share the space.", "Our own script averages the atoms' charges, and gives any maximum of the density on a bond between two like atoms of a non-metal or metalloid to those atoms.", "Electrons between the atoms, as in an electride, count as an atom's unless the density has a maximum there.", "The values leave out spin–orbit coupling.", "The remaining notes are on the crystal's structure and ground state.", "A partly filled 5f shell has several states in r²SCAN, and a calculation can end in one that is up to 0.1 eV per atom above the lowest, with another gap and another ranking of the magnetic orders. In our tests, r²SCAN's volumes for metals with moments on uranium ran from 4% too small to 7% too large. In our tests against measurement, r²SCAN bound uranium's carbides too weakly, by 0.05 to 0.3 eV per atom, and most where they have least carbon.", "DFT can miss strong correlation in the 5f bands of uranium, so the real states at the Fermi level may be quite different.", "r²SCAN can give a metal moments that are too large, or that the real one lacks, and can choose the wrong order."], "caution": "The crystal's structure or ground state is in some doubt; see the notes after the results.", "values": {"mean_charges_e": {"U": 1.87, "Re": 0.93, "C": -1.52}, "charges_of_unlike_sites_e": {"U1": 1.76, "U2": 1.9, "Re1": 0.69, "Re2": 1.06, "C1": -1.51, "C2": -1.62, "C3": -1.48}, "mean_basin_volumes_Å3": {"U": 16.5, "Re": 14.4, "C": 11.0}}, "structure": {"cell": {"a": 11.403, "c": 3.285}, "sites": [["U", "2c", 0, 0.5, 0.5], ["U", "8i", 0.0423, 0.2275, 0], ["Re", "2b", 0, 0, 0.5], ["Re", "4h", 0.2057, 0.7057, 0.5], ["C", "4g", 0.1197, 0.6197, 0], ["C", "4h", 0.3491, 0.8491, 0.5], ["C", "8j", 0.0993, 0.8488, 0.5]], "relaxed_in": "r²SCAN", "starting_structure": "a measured one from the Crystallography Open Database"}, "ground_state": {"method": "r²SCAN", "program": "our DFT code", "energy_above_hull_meV_per_atom": 0, "magnetic_order": "ferrimagnetic", "kind_of_order_is_decided_in_this_method": false}, "notes_on_the_results": {"notes": ["The remaining notes are on the crystal's structure and ground state.", "The ground state's moments on uranium are the spins alone, without the orbital moments that spin–orbit coupling brings. The real moments on uranium, and their order, may be quite different, and in many such metals they vanish.", "The magnetic order is undecided, since the lowest states are too close to rank with confidence.", "In its magnetic order, a distortion strains the crystal by up to 0.3% and shifts atoms by up to 0.03 Å, which is averaged out in the structure that is given.", "Spin–orbit coupling takes the ground state's density of states at the Fermi level from 0.60 to 0.81 per eV per atom. So large a change may come from a sharp peak, and is then unreliable."]}, "run_times": {"this_property": ["Our DFT code, r²SCAN single point with Bader charges (32 atoms, 256 k-points, spin-polarised): 5.0 min on 16 vCPUs (AMD EPYC)."]}}